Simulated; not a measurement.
{"step": "CH3CHOH* → CH3CHO* + H*", "face": "Ni(111)", "about": "Part of a network of reactions for the thermal atomic layer deposition of Ni on itself. The slab was cut from the crystal at rev-vdW-DF2's lattice (a = 3.497 Å), and is 6.1 Å thick, with its lowest 50% of atoms held. It's a magnet in rev-vdW-DF2, with up to 0.7 μB on an atom, and the learned potentials that proposed its structures take no spin. In rev-vdW-DF2's tests of this slab with Cl, CO and an adatom, a finer k-mesh than the energies' moved an energy of adsorption by up to 0.01 eV (0.8%), a wider cell (where the site was the same) by 0.007 eV (0.4%), and more held layers by 0.01 eV (0.6%), where the percentages are of those energies' mean size. r²SCAN+rVV10 makes the clean slab a stronger magnet than rev-vdW-DF2 does (0.81 μB an atom against 0.65), and can stand apart on it: counted from CH₄ and H₂, it puts a C atom 0.48 eV higher, against at most 0.13 on the pure metals without spin.", "method": "Plane-wave PAW DFT in our DFT code. rev-vdW-DF2 made the structures and vibrations, from starts that learned potentials proposed, and r²SCAN+rVV10, optB88-vdW and RPBE are single points on those structures. optB88-vdW is close kin to rev-vdW-DF2, so their agreement shows little, and RPBE has no dispersion, so it binds large fragments too weakly. A star marks what is adsorbed. Each fragment is alone in its cell on a clean face, where a film that grows is crowded and rough. Energies are electronic, with no zero-point energy unless they say so. The slab is Ni64, with its lowest 32 atoms held, in a cell of 0.85 nm² by 22.5 Å, with a dipole correction. Its k-mesh is 2×2 shifted for structures and 3×3 shifted for energies, which are extrapolated from a Gaussian smearing of 0.2 eV. Each energy had a search for lower electronic states. rev-vdW-DF2's also tested for a magnet, and the other methods have spin only where it found one. Wavenumbers are with the slab held still, so by the reduced mass the stretch of a bond to one of its atoms is too low, by up to about half where that atom is much the lighter. Reactants and products are each at their lowest found, and apart, from runs that aren't among those timed here. Atoms count as bonded within 1.22 times the sum of their covalent radii plus 0.1 Å, and hollows of different stacking aren't told apart.", "search": "The learned potential PET-MAD began 18 scans and 40 guesses with the bonds half made, and refined the lowest, which it also tried at 24 other places. Another learned potential climbed from 32 copies of the lowest tops. DFT tried 3 of the lowest paths, and a lower one may exist. Moves between sites and conformers are taken to be faster than the step. One calculator jumped between all these structures, which is the likely cause of any warning on its trajectory's energy.", "known_errors": ["Against 15 barriers of small molecules on Ru, Rh, Ir and NiAl, derived from measurements (three are those of functionals that match molecular beams, one of them RPBE), the mean absolute error was 0.41 eV (46% of the mean size) in rev-vdW-DF2, 0.50 (55%) in r²SCAN+rVV10, 0.35 (39%) in optB88-vdW and 0.16 (18%) in RPBE. On average rev-vdW-DF2 put the 7 from the gas 0.56 eV (77%) too low, the 5 splittings on the surface 0.29 eV (31%) too low and the 3 recombinations 0.28 eV (22%) too high. In rev-vdW-DF2, 29 differences between them of over 0.2 eV (0.87 on average) were 58% off, and 86% had the right sign. So rev-vdW-DF2 missed our pass mark (0.2 eV and 25%, with differences under 50% off and 85% right in sign). RPBE met it. Trends between faces are barely tested. No measured case had a halogen, a precursor or a large ligand, or was on Mo or a silicide.", "A random 162 steps were searched again on PET-MAD alone, about three times as hard and from another seed. In rev-vdW-DF2 its top was over 0.1 eV lower (about 14% of a typical barrier) in 24, and that much higher in 11. Only 10 of the lower ones were converged saddles that lead to the products, and those were at most 0.5 eV lower.", "As a test of the program alone, VASP made r²SCAN+rVV10 single points on the same structures for 1099 steps of smaller fragments without spin. Its barriers differed from our DFT code's by a mean 0.004 eV (0.6% of their mean size), and by at most 0.03."], "outcome": "The top is a saddle that was converged on DFT's forces, with a negative curvature along its mode. DFT relaxations from its two sides gave the structures before and after it. Those could stop at 0.05 eV/Å, so either may be a shelf and no true minimum.", "top_above_the_reactants_eV": {"rev-vdW-DF2": 0.66, "r²SCAN+rVV10": 0.8, "optB88-vdW": 0.71, "RPBE": 0.75, "range": "0.14 eV, 19% of their mean size (0.14 eV without RPBE)"}, "reaction_energy_eV": {"rev-vdW-DF2": -0.49, "r²SCAN+rVV10": -0.62, "optB88-vdW": -0.46, "RPBE": -0.32, "range": "0.30 eV, 63% of their mean size (0.16 eV without RPBE)", "signs": "agree"}, "rates": {"about": "By transition-state theory, at kT/h over the highest in free energy of the top and the two sides, with no tunnelling, diffusion or count of equivalent paths. Where two fragments meet, a constant is per site, and is to be multiplied by both coverages. The adsorbate's atoms vibrate harmonically on a rigid slab, with imaginary modes and those under 50 cm⁻¹ raised to that, which understates the entropy of what is loosely bound.", "°C": [200, 300, 400], "forward": {"rev-vdW-DF2_zero_point_change_to_the_top_eV": -0.23, "rev-vdW-DF2_prefactor_over_the_top_at_300_°C_per_s": "7.4e+12", "log10_rate_constant_per_s": {"rev-vdW-DF2": [8.1, 9.0, 9.7], "r²SCAN+rVV10": [6.7, 7.8, 8.7], "optB88-vdW": [7.6, 8.6, 9.3], "RPBE": [7.2, 8.2, 9.0], "range": [1.4, 1.2, 1.0], "range_without_RPBE": [1.4, 1.2, 1.0]}}, "backward": {"rev-vdW-DF2_zero_point_change_to_the_top_eV": -0.09, "rev-vdW-DF2_prefactor_over_the_top_at_300_°C_per_s": "2.0e+13", "log10_rate_constant_per_s": {"rev-vdW-DF2": [1.9, 3.9, 5.4], "r²SCAN+rVV10": [-0.9, 1.6, 3.4], "optB88-vdW": [1.6, 3.7, 5.2], "RPBE": [2.8, 4.7, 6.0], "range": [3.7, 3.1, 2.6], "range_without_RPBE": [2.8, 2.3, 2.0]}}}, "in_rev-vdW-DF2": {"apart": {"CH3CHOH*": "C to 1 Ni; O to 1 Ni", "CH3CHO*": "C to 1 Ni; O to 2 Ni", "H*": "H to 3 Ni"}, "along_the_path": {"before": {"eV_against_the_top_on_the_structures_mesh": -0.63, "parting_O7–H8_Å": 0.98, "bonded": "C to 1 Ni; O to 1 Ni"}, "top": {"eV_against_the_top_on_the_structures_mesh": 0.0, "parting_O7–H8_Å": 1.4, "bonded": "C to 1 Ni; O to 1 Ni; H to 1 Ni"}, "after": {"eV_against_the_top_on_the_structures_mesh": -1.08, "parting_O7–H8_Å": 2.81, "bonded": "C to 1 Ni; O to 2 Ni; H to 3 Ni"}}, "at_the_top": {"bonds_to_the_slab_Å": {"C5–Ni(s)": [2.0], "O7–Ni(s)": [1.98], "H8–Ni(s)": [1.8]}, "own_bonds_Å": {"C1–H2": 1.1, "C1–H3": 1.1, "C1–H4": 1.11, "C1–C5": 1.51, "C5–H6": 1.11, "C5–O7": 1.38}, "bader_charge_e": -0.29, "bader_charges_e": {"C1": 0.02, "H2": 0.02, "H3": 0.01, "H4": 0.02, "C5": 0.41, "H6": 0.04, "O7": -0.95, "H8": 0.13}, "work_function_eV": {"clean": 5.33, "with_it": 4.9}, "d_band_centre_of_the_bonded_atoms_when_clean_eV": -1.46, "moment_of_the_cell_μB": {"clean": 41.45, "with_it": 40.37}, "largest_move_of_a_slab_atom_Å": 0.16, "wavenumbers_cm-1": "1220i 71 110 160 192 231 303 388 463 686 797 870 907 1001 1059 1115 1285 1341 1401 1411 2866 2898 2952 3009", "structure_Å": "C1 0.00 0.00 2.88; H2 -0.37 -1.03 2.87; H3 1.04 0.00 2.52; H4 0.00 0.37 3.92; C5 -0.88 0.90 2.04; H6 -1.95 0.87 2.32; O7 -0.39 2.19 1.98; H8 -1.23 2.99 1.20; Ni(s) -1.10 0.23 0.16; Ni(s) 0.15 2.34 0.08; Ni(s) -2.39 2.38 -0.03"}}, "run_times": ["a search for a fragment's poses with the learned potential PET-MAD (72 atoms): 397 s on 16 vCPUs (AMD EPYC).", "a search for a step's saddles with the learned potential PET-MAD (72 atoms): 991 s on 16 vCPUs (AMD EPYC).", "rev-vdW-DF2 search for a saddle and its ends in our DFT code, with the learned potential PET-MAD choosing the steps, 2 runs (72 atoms): 800 to 2,595 s each on 16 vCPUs (Intel Xeon).", "rev-vdW-DF2 relaxation of a slab in our DFT code (64 atoms): 78 s on 16 vCPUs (AMD EPYC).", "rev-vdW-DF2 single point on a slab in our DFT code, with a search for lower electronic states, 3 runs (64 to 72 atoms): 145 to 169 s each on 16 vCPUs (AMD EPYC, Intel Xeon).", "r²SCAN+rVV10 single point on a slab in our DFT code, with a search for lower electronic states, 2 runs (64 to 72 atoms): 550 to 601 s each on 16 vCPUs (Intel Xeon).", "optB88-vdW single point on a slab in our DFT code, with a search for lower electronic states, 2 runs (64 to 72 atoms): 158 to 351 s each on 16 vCPUs (AMD EPYC, Intel Xeon).", "RPBE single point on a slab in our DFT code, with a search for lower electronic states, 2 runs (64 to 72 atoms): 170 to 316 s each on 16 vCPUs (AMD EPYC, Intel Xeon).", "searches for saddles and their ends with a learned potential, and not DFT (72 atoms): 13 s on one shared H100.", "rev-vdW-DF2 force constants of an adsorbate by finite differences in our DFT code, 2 runs (72 atoms): 731 to 925 s each on 16 vCPUs (Intel Xeon)."]}